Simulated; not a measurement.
{"material": "amorphous Ta₆₈Hf₁₈Y₁₄ oxide", "nominal_atomic_percent": {"Hf": 5.5, "O": 69.42, "Ta": 20.8, "Y": 4.28}, "how_its_cells_were_made": "The learned potential PET-MAD-S 1.6 cooled 6 melts of about 100 atoms (starting temperature 4200 to 4500 K) at 93 to 99 K/ps, with its pressure corrected to DFT's, to 45% of their starting temperature, and then to 300 K in a few ps. VASP, in r²SCAN+rVV10 without spin, then relaxed each glass's atoms and volume at 0 K. Springs kept the hot anions from pairing. So fast a quench leaves more disorder than a real glass has, and the composition may really crystallise or unmix.", "cell": "Number 2 of 6. One cell's values scatter about the glass's.", "atoms_in_the_cell": {"Hf": 5, "O": 70, "Ta": 21, "Y": 5}, "structure": {"method": "A learned potential's quench, last relaxed in r²SCAN+rVV10 by our DFT code.", "cubic_cell_side_angstrom": 10.947, "positions_angstrom": {"Hf": [[4.62, 1.21, 3.02], [2.04, 2.9, 3.21], [5.11, 4.69, 9.27], [2.5, 1.46, 6.02], [5.3, 1.56, 10.4]], "O": [[10.25, 10.21, 8.03], [10.31, 5.79, 10.52], [4.64, 8.52, 5.55], [9.49, 10.19, 1.38], [1.68, 4.59, 0.08], [3.8, 4.31, 2.46], [2.93, 1.5, 2.01], [10.73, 7.54, 1.56], [6.93, 3.96, 10.08], [7.55, 10.71, 7.6], [5.67, 5.47, 3.95], [7.95, 6.87, 0.3], [3.6, 2.15, 4.4], [8.58, 1.66, 2.44], [3.8, 6.13, 6.07], [1.7, 9.64, 1.95], [10.72, 8.59, 10.33], [2.95, 8.36, 7.95], [1.72, 10.48, 5.2], [2.26, 4.62, 4.7], [7.06, 4.68, 1.56], [8.61, 5.12, 9.08], [1.79, 9.97, 9.52], [6.23, 2.34, 8.65], [9.33, 3.23, 0.35], [2.27, 7.98, 4.4], [5.06, 5.9, 10.68], [1.11, 6.69, 8.86], [4.03, 10.38, 3.71], [10.52, 0.52, 10.46], [0.73, 0.89, 7.08], [0.4, 4.08, 8.73], [8.6, 8.04, 2.61], [2.23, 3.22, 7.12], [3.35, 10.59, 7.05], [6.95, 7.84, 7.57], [9.66, 0.59, 5.15], [9.84, 7.53, 8.08], [7.09, 8.34, 4.74], [0.42, 1.97, 1.92], [4.59, 8.68, 10.1], [8.29, 6.16, 5.18], [9.58, 5.14, 1.82], [1.11, 2.18, 4.72], [9.17, 2.28, 8.58], [7.34, 2.41, 6.51], [7.18, 9.31, 0.97], [5.27, 0.07, 8.72], [9.25, 4.5, 6.93], [4.41, 1.88, 6.78], [6.53, 10.9, 2.92], [3.73, 0.29, 10.63], [3.2, 5.03, 8.44], [10.52, 6.58, 4.22], [1.48, 1.87, 9.53], [5.07, 8.03, 2.76], [7.19, 0.87, 10.81], [5.41, 2.26, 1.37], [0.89, 8.67, 6.69], [10.62, 9.16, 4.05], [6.09, 2.67, 3.78], [9.36, 3.6, 4.11], [8.36, 9.04, 9.78], [9.22, 9.03, 6.04], [6.32, 4.89, 7.59], [6.13, 0.15, 5.36], [3.99, 3.11, 9.96], [1.94, 6.65, 2.17], [0.65, 4.32, 2.58], [0.45, 5.58, 6.51]], "Ta": [[9.84, 5.06, 5.19], [9.9, 3.08, 2.13], [5.98, 1.01, 7.1], [2.78, 9.02, 6.12], [10.37, 5.7, 8.43], [5.67, 4.08, 2.65], [2.33, 5.02, 6.51], [8.99, 7.92, 4.37], [1.03, 8.33, 2.94], [9.14, 8.48, 0.54], [0.5, 5.69, 1.22], [0.72, 8.51, 8.71], [7.73, 3.52, 8.15], [10.8, 10.38, 5.95], [2.11, 3.67, 9.43], [3.73, 9.91, 9.1], [5.56, 9.34, 4.04], [7.79, 0.11, 1.4], [10.66, 1.13, 8.8], [8.29, 9.05, 7.91], [8.38, 4.98, 0.14]], "Y": [[7.84, 1.52, 4.56], [3.56, 6.23, 3.72], [1.58, 0.43, 0.58], [6.1, 6.56, 6.04], [5.78, 7.68, 0.65]]}}, "density": {"method": "The volume that VASP's r²SCAN+rVV10 gave after the learned potential's quench.", "known_error": "It was 4% from the measured density (root mean square) in 45 oxide glasses and dense films.", "g_per_cm3": 7.92}, "thermal_conductivity": {"method": "Calculated by the harmonic theory of Allen and Feldman, in r²SCAN+rVV10 without spin, by our plane-wave PAW DFT code. That relaxed the cell's atoms again at its volume, to 0.003 eV/Å, and found its force constants by perturbation theory, at 500 eV and Γ. They were interpolated to 4×4×4 wavevectors, with the long-ranged forces of the Born charges. A mode's diffusivity sums its couplings to the others by the heat flux, and we gave that sum's delta function a Gaussian's standard deviation of 1.1 meV, which is four spacings of the lower half of the modes. The modes have Bose–Einstein statistics, and the structure is frozen at every temperature. Anharmonicity, the long free paths of sound waves, any electrons' heat and a film's interfaces are left out.", "known_error": "It usually reads low, and it failed its check on films. For about 55 bulk oxide glasses at room temperature, it gave a median 0.8 of the measured value, and 0.65 to 1.1 for eight in ten. About a quarter of those were measured as diffusivities, which we multiplied by our own heat capacities. For 19 oxide and nitride films the median was 0.8 too, but that range was 0.5 to 1.6, and it predicted the changes between one laboratory's films no better than assuming none. In–Zn and In–Ga–Zn oxides read 0.45 to 0.75, and no oxide of Hf or Zr could be checked. Other temperatures are nearly unchecked, and the cold values can be much lower still, as Si₃N₄'s was at 100 K.", "at_300_k_w_per_m_k": 0.778, "along_x_y_and_z_at_300_k_w_per_m_k": [0.792, 0.738, 0.806], "by_temperature_w_per_m_k": {"100 K": 0.403, "150 K": 0.543, "200 K": 0.646, "250 K": 0.722, "300 K": 0.778, "400 K": 0.851, "500 K": 0.894, "600 K": 0.919}}, "dielectric_response": {"method": "Perturbation theory in r²SCAN+rVV10 by our DFT code, on a shifted 2×2×2 mesh, with the ions' part from the harmonic modes at Γ. One soft mode can dominate that part in a cell.", "known_error": "These weren't themselves checked against measurements. In 356 oxide cells both constants were a median 2% above those of a method in VASP, whose static constant erred by about 25% against measured oxides. That one was 1.6 to 1.8 times too high for five of nine films with much La or Zr, and only 0.4 to 0.6 of the four highest measured constants, those of Nb₂O₅, SrTa₂O₆, LaLuO₃ and a bismuth borate.", "electronic_dielectric_constant": 4.37, "static_dielectric_constant": 18.0, "mean_born_charges_e": {"Hf": 4.97, "O": -2.42, "Ta": 5.87, "Y": 4.31}}, "run_times": ["r²SCAN+rVV10 relaxation, perturbation theory with a field and Allen–Feldman sums in our DFT code (101 atoms): 564 s on 16 vCPUs (AMD EPYC)."]}